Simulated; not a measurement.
{"formula": "NiB", "space_group": "Cmcm", "property": "dilute substitutional solute", "of": {"solute": "Cu"}, "method": {"name": "r²SCAN supercell, relaxed in a fixed cell and corrected for its strain", "program": "dft", "known_error": "In pure non-magnetic metals, plain r²SCAN missed 22 measured heats of solution by 0.13 eV on average and up to 0.5, 32 changes of volume by 0.6 Å³ and up to 3.8, with transition metals' the worst, and 18 bindings with a vacancy by 0.07 eV and up to 0.2, and all three heats at saturation were 0.3 to 0.7 eV too high; no compound was checked."}, "notes": ["One atom of Cu took the place of one of Ni or B in a supercell of 96 atoms that repeats every 9.4 Å, and the atoms were relaxed in the fixed cell. Each of two unlike sites was calculated."], "structure": {"cell": {"a": 2.917, "b": 7.308, "c": 2.964}, "sites": [["Ni", "4c", 0, 0.1467, 0.25], ["B", "4c", 0, 0.432, 0.25]], "relaxed_in": "r²SCAN", "starting_structure": "a measured one from the Crystallography Open Database"}, "values": {"replaces": "Ni", "heat_of_solution_from_its_element_eV": 0.84, "chemical_potential_of_the_replaced_atom_for_that_heat_from_its_element_eV": -0.49, "heat_of_solution_at_saturation_eV": 0.84, "change_of_volume_Å3_per_solute_atom": 1.6}, "ground_state": {"method": "r²SCAN", "program": "dft", "energy_above_hull_meV_per_atom": 2, "magnetic_order": "none"}, "notes_on_the_results": {"notes": ["Its heat of solution on Ni is 0.84 eV, counted from fcc Cu (space group Fm-3m). That is for the growth of the host that favours the solute most, with a chemical potential, counted from the element at 0 K, of −0.49 eV for Ni, in equilibrium with elemental B and solid Ni₄B₃ from the Materials Project. The heat would be 1.62 eV on B, in the growth that favours each. None of the compounds of Cu that were calculated would form first in that growth, so the heat at saturation is the same. The higher the heat at saturation, the less dissolves.", "With the Cu on Ni, relaxing moves the nearest atoms: 7 B by 0.04 Å outwards on average. The Cu ends 0.04 Å off the site, and as nearest neighbours has 7 B at 2.12 to 2.21 Å. By the cell's stress and the host's bulk modulus, each atom of Cu would swell the crystal by 1.6 Å³, or 21% of a mean atom's volume. The Cu has next to no moment.", "On B the Cu would change the volume by +7.5 Å³, and has 2 B at 1.95 Å and 7 Ni at 2.21 to 2.33 Å.", "No site between the atoms was calculated. Each cell was relaxed again after the Cu had been pushed 0.3 Å off its place, so that no symmetry could hold it. That gained no more than 0.02 eV. A lower form may still have been missed. Zero-point motion and the entropy of vibrations are left out."]}, "run_times": {"this_property": ["Choice of a supercell: 3 s on 16 vCPUs (AMD EPYC).", "r²SCAN single point (4 atoms, 4,608 k-points): 18 s on 16 vCPUs (AMD EPYC).", "r²SCAN single point, 6 runs: from 11 s (4 atoms, 4,608 k-points) to 3.0 min (96 atoms, 192 k-points) on 16 vCPUs (AMD EPYC), summing to 8.7 min.", "r²SCAN relaxation in a fixed cell, 6 runs (96 atoms, 3×3×3 k-mesh): from 49 s (4 steps) to 2.2 min (5 steps) on 16 vCPUs (AMD EPYC), summing to 7.9 min.", "Together these used 4.5 vCPU-hours.", "Its runs, timed or not, include those on the perfect crystal, but not any shared ones behind its elements' energies and its competing phases."]}}